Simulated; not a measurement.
{"material": "amorphous B₀.₈Ge₀.₂O₁.₆ on 4H-SiC", "family": "amorphous insulators on GaN and silicon carbide", "design": {"channel": "4H-SiC", "host": "B", "guest": "Ge", "share": 0.2, "nitrogen": 0}, "what": "one periodic stack of amorphous B₀.₈Ge₀.₂O₁.₆ and 4H-SiC(0001), with two interfaces", "formula": "B36C120Ge9H24O84Si120", "method": "Quenched from the melt with the learned potential PET-MAD, and partly relaxed in r²SCAN with the channel's inner planes held. The barriers use this stack's line-up, HSE06 edges for the channel, and dielectric-dependent PBE0 edges for the vibrating glass. The channel is two mirrored halves, whose backs are capped with hydrogen and face each other across a gap.", "check_against_measurements": {"summary": "Barriers for holes were compared with 18 photoemission values from three groups, mostly of simple oxides on GaN. A change of insulator within one group's values was 0.63 eV off, against 1.03 eV for predicting no change, but among the metal oxides alone it was hardly better than predicting no change. Barriers for electrons failed the same check (1.6 eV off, no better than no change), and oxynitrides, the interface's own dipole and the other properties are unchecked.", "properties": {"barrier for holes": {"bar": "missed, with an error in a change of 0.63 eV, where 0.5 was allowed and predicting no change gives 1.03", "least_change_taken_as_resolved": "0.65 eV"}}, "failed": {"barrier for electrons": "an error in a change of 1.63 eV, against a bar of 0.50 and 1.60 for predicting no change"}}, "known_limit": "Against 12 measured cases on GaN and SiC, ten of this method's conduction edges were within about 0.8 eV, as often high as low. MgO's was about 3 eV too low, and that of an oxide of Al and Ti 1.5 eV too high. So a change in the barrier for electrons between insulators was no better than predicting none.", "caveats": ["By our own rule, a cell is partly crystallised if its cations' strongest Bragg peak is over half a perfect crystal's. Glassy ones have 0.15 to 0.4 of it, and some lie between.", "The hybrid's gaps of these glasses can miss those of real films by about 2 eV either way. Silica's is 9.9 eV against a measured 8.9 (Afanas'ev and Stesmans, 2000), and MgO's barriers on GaN are 2.3 eV for holes and 0.1 for electrons, against a measured 1.2 and 2.8 (Supardan and colleagues, 2019)."], "quench_ps": 13.8, "partly_crystallised": false, "strongest_bragg_peak_of_the_cations": 0.183, "barriers_ev": {"electrons": 2.561, "holes": 3.752}, "r2scan_gap_at_one_k_point_ev": 0.033, "largest_force_left_ev_angstrom": 0.223, "structure_from_learned_potential": {"lattice_angstrom": [[9.228, 5.328, 0.0], [-9.228, 5.328, 0.0], [0.0, 0.0, 46.533]], "sites_fractional": [["Si", 0.9978, 0.5017, 0.5887], ["Si", 0.1696, 0.8379, 0.5898], ["Si", 1.0, 0.0028, 0.5887], ["Si", 0.1661, 0.3356, 0.5883], ["Si", 0.3374, 0.6724, 0.5897], ["Si", 0.3331, 0.1725, 0.5891], ["Si", 0.5025, 0.5049, 0.5892], ["Si", 0.6674, 0.8362, 0.5876], ["Si", 0.5022, 0.0007, 0.5878], ["Si", 0.6644, 0.3292, 0.5886], ["Si", 0.83, 0.6639, 0.5881], ["Si", 0.8348, 0.1678, 0.5872], ["C", 0.1679, 0.6693, 0.5765], ["C", 0.335, 0.0045, 0.5761], ["C", 0.1665, 0.1685, 0.5749], ["C", 0.334, 0.503, 0.5763], ["C", 0.5001, 0.8345, 0.5741], ["C", 0.501, 0.3364, 0.5757], ["C", 0.6675, 0.6692, 0.5749], ["C", 0.8345, 0.001, 0.5744], ["C", 0.6675, 0.1666, 0.5747], ["C", 0.8306, 0.4978, 0.5749], ["C", 0.0002, 0.8342, 0.5765], ["C", 0.0007, 0.3371, 0.5748], ["Si", 0.1671, 0.6673, 0.5353], ["Si", 0.3334, 0.0008, 0.5351], ["Si", 0.1666, 0.1669, 0.5347], ["Si", 0.3334, 0.5007, 0.5352], ["Si", 0.4998, 0.8333, 0.5343], ["Si", 0.5002, 0.334, 0.535], ["Si", 0.6667, 0.667, 0.5346], ["Si", 0.8336, 0.0, 0.5344], ["Si", 0.6668, 0.1666, 0.5344], ["Si", 0.8325, 0.4992, 0.5347], ["Si", 0.0001, 0.8336, 0.5352], ["Si", 0.0002, 0.3342, 0.5346], ["C", 0.1667, 0.5, 0.5214], ["C", 0.3333, 0.8333, 0.5214], ["C", 0.1667, 1.0, 0.5214], ["C", 0.3333, 0.3333, 0.5214], ["C", 0.5, 0.6667, 0.5214], ["C", 0.5, 0.1667, 0.5214], ["C", 0.6667, 0.5, 0.5214], ["C", 0.8333, 0.8333, 0.5214], ["C", 0.6667, 1.0, 0.5214], ["C", 0.8333, 0.3333, 0.5214], ["C", 0.0, 0.6667, 0.5214], ["C", 0.0, 0.1667, 0.5214], ["Si", 0.1667, 0.5, 0.4807], ["Si", 0.3333, 0.8333, 0.4807], ["Si", 0.1667, 1.0, 0.4807], ["Si", 0.3333, 0.3333, 0.4807], ["Si", 0.5, 0.6667, 0.4807], ["Si", 0.5, 0.1667, 0.4807], ["Si", 0.6667, 0.5, 0.4807], ["Si", 0.8333, 0.8333, 0.4807], ["Si", 0.6667, 1.0, 0.4807], ["Si", 0.8333, 0.3333, 0.4807], ["Si", 0.0, 0.6667, 0.4807], ["Si", 0.0, 0.1667, 0.4807], ["C", 0.1667, 0.6667, 0.4671], ["C", 0.3333, 0.0, 0.4671], ["C", 0.1667, 0.1667, 0.4671], ["C", 0.3333, 0.5, 0.4671], ["C", 0.5, 0.8333, 0.4671], ["C", 0.5, 0.3333, 0.4671], ["C", 0.6667, 0.6667, 0.4671], ["C", 0.8333, 0.0, 0.4671], ["C", 0.6667, 0.1667, 0.4671], ["C", 0.8333, 0.5, 0.4671], ["C", 0.0, 0.8333, 0.4671], ["C", 0.0, 0.3333, 0.4671], ["Si", 0.1667, 0.6667, 0.4266], ["Si", 0.3333, 0.0, 0.4266], ["Si", 0.1667, 0.1667, 0.4266], ["Si", 0.3333, 0.5, 0.4266], ["Si", 0.5, 0.8333, 0.4266], ["Si", 0.5, 0.3333, 0.4266], ["Si", 0.6667, 0.6667, 0.4266], ["Si", 0.8333, 0.0, 0.4266], ["Si", 0.6667, 0.1667, 0.4266], ["Si", 0.8333, 0.5, 0.4266], ["Si", 0.0, 0.8333, 0.4266], ["Si", 0.0, 0.3333, 0.4266], ["C", 1.0, 0.5, 0.4132], ["C", 0.1667, 0.8333, 0.4132], ["C", 0.0, 0.0, 0.4132], ["C", 0.1667, 0.3333, 0.4132], ["C", 0.3333, 0.6667, 0.4132], ["C", 0.3333, 0.1667, 0.4132], ["C", 0.5, 0.5, 0.4132], ["C", 0.6667, 0.8333, 0.4132], ["C", 0.5, 1.0, 0.4132], ["C", 0.6667, 0.3333, 0.4132], ["C", 0.8333, 0.6667, 0.4132], ["C", 0.8333, 0.1667, 0.4132], ["Si", 1.0, 0.5, 0.3725], ["Si", 0.1667, 0.8333, 0.3725], ["Si", 0.0, 0.0, 0.3725], ["Si", 0.1667, 0.3333, 0.3725], ["Si", 0.3333, 0.6667, 0.3725], ["Si", 0.3333, 0.1667, 0.3725], ["Si", 0.5, 0.5, 0.3725], ["Si", 0.6667, 0.8333, 0.3725], ["Si", 0.5, 1.0, 0.3725], ["Si", 0.6667, 0.3333, 0.3725], ["Si", 0.8333, 0.6667, 0.3725], ["Si", 0.8333, 0.1667, 0.3725], ["C", 0.1667, 0.6667, 0.3589], ["C", 0.3333, 0.0, 0.3589], ["C", 0.1667, 0.1667, 0.3589], ["C", 0.3333, 0.5, 0.3589], ["C", 0.5, 0.8333, 0.3589], ["C", 0.5, 0.3333, 0.3589], ["C", 0.6667, 0.6667, 0.3589], ["C", 0.8333, 0.0, 0.3589], ["C", 0.6667, 0.1667, 0.3589], ["C", 0.8333, 0.5, 0.3589], ["C", 0.0, 0.8333, 0.3589], ["C", 0.0, 0.3333, 0.3589], ["H", 0.1667, 0.6667, 0.3359], ["H", 0.3333, 0.0, 0.3359], ["H", 0.1667, 0.1667, 0.3359], ["H", 0.3333, 0.5, 0.3359], ["H", 0.5, 0.8333, 0.3359], ["H", 0.5, 0.3333, 0.3359], ["H", 0.6667, 0.6667, 0.3359], ["H", 0.8333, 0.0, 0.3359], ["H", 0.6667, 0.1667, 0.3359], ["H", 0.8333, 0.5, 0.3359], ["H", 0.0, 0.8333, 0.3359], ["H", 0.0, 0.3333, 0.3359], ["Si", 0.9951, 0.4906, 0.9988], ["Si", 0.1616, 0.8337, 0.0007], ["Si", 0.0006, 0.9979, 0.9993], ["Si", 0.1572, 0.3322, 0.9981], ["Si", 0.3283, 0.6666, 0.9986], ["Si", 0.335, 0.1702, 0.9998], ["Si", 0.499, 0.5023, 0.9991], ["Si", 0.6611, 0.8374, 0.998], ["Si", 0.4997, 0.9982, 0.998], ["Si", 0.6673, 0.3385, 0.9983], ["Si", 0.8324, 0.6688, 0.0017], ["Si", 0.8371, 0.1704, 0.9992], ["C", 0.1615, 0.6653, 0.0126], ["C", 0.3332, 0.0009, 0.0129], ["C", 0.1658, 0.1678, 0.0127], ["C", 0.3301, 0.4992, 0.0119], ["C", 0.4952, 0.8322, 0.0136], ["C", 0.5005, 0.3362, 0.0135], ["C", 0.6637, 0.67, 0.0134], ["C", 0.8333, 0.9998, 0.0123], ["C", 0.666, 0.1688, 0.0118], ["C", 0.8329, 0.5004, 0.0137], ["C", 0.9978, 0.8339, 0.015], ["C", 0.9983, 0.332, 0.0156], ["Si", 0.1656, 0.666, 0.0534], ["Si", 0.3339, 0.0003, 0.0535], ["Si", 0.1663, 0.1672, 0.0533], ["Si", 0.3326, 0.4997, 0.053], ["Si", 0.4991, 0.833, 0.0536], ["Si", 0.5004, 0.334, 0.0537], ["Si", 0.6657, 0.6676, 0.0537], ["Si", 0.8335, 0.9999, 0.0532], ["Si", 0.6667, 0.1674, 0.0529], ["Si", 0.8333, 0.4993, 0.0538], ["Si", 0.9995, 0.8335, 0.0546], ["Si", 0.9998, 0.333, 0.0544], ["C", 0.1667, 0.5, 0.0675], ["C", 0.3333, 0.8333, 0.0675], ["C", 0.1667, 1.0, 0.0675], ["C", 0.3333, 0.3333, 0.0675], ["C", 0.5, 0.6667, 0.0675], ["C", 0.5, 0.1667, 0.0675], ["C", 0.6667, 0.5, 0.0675], ["C", 0.8333, 0.8333, 0.0675], ["C", 0.6667, 1.0, 0.0675], ["C", 0.8333, 0.3333, 0.0675], ["C", 0.0, 0.6667, 0.0675], ["C", 0.0, 0.1667, 0.0675], ["Si", 0.1667, 0.5, 0.1082], ["Si", 0.3333, 0.8333, 0.1082], ["Si", 0.1667, 1.0, 0.1082], ["Si", 0.3333, 0.3333, 0.1082], ["Si", 0.5, 0.6667, 0.1082], ["Si", 0.5, 0.1667, 0.1082], ["Si", 0.6667, 0.5, 0.1082], ["Si", 0.8333, 0.8333, 0.1082], ["Si", 0.6667, 1.0, 0.1082], ["Si", 0.8333, 0.3333, 0.1082], ["Si", 0.0, 0.6667, 0.1082], ["Si", 0.0, 0.1667, 0.1082], ["C", 0.1667, 0.6667, 0.1218], ["C", 0.3333, 0.0, 0.1218], ["C", 0.1667, 0.1667, 0.1218], ["C", 0.3333, 0.5, 0.1218], ["C", 0.5, 0.8333, 0.1218], ["C", 0.5, 0.3333, 0.1218], ["C", 0.6667, 0.6667, 0.1218], ["C", 0.8333, 0.0, 0.1218], ["C", 0.6667, 0.1667, 0.1218], ["C", 0.8333, 0.5, 0.1218], ["C", 0.0, 0.8333, 0.1218], ["C", 0.0, 0.3333, 0.1218], ["Si", 0.1667, 0.6667, 0.1623], ["Si", 0.3333, 0.0, 0.1623], ["Si", 0.1667, 0.1667, 0.1623], ["Si", 0.3333, 0.5, 0.1623], ["Si", 0.5, 0.8333, 0.1623], ["Si", 0.5, 0.3333, 0.1623], ["Si", 0.6667, 0.6667, 0.1623], ["Si", 0.8333, 0.0, 0.1623], ["Si", 0.6667, 0.1667, 0.1623], ["Si", 0.8333, 0.5, 0.1623], ["Si", 0.0, 0.8333, 0.1623], ["Si", 0.0, 0.3333, 0.1623], ["C", 1.0, 0.5, 0.1757], ["C", 0.1667, 0.8333, 0.1757], ["C", 0.0, 0.0, 0.1757], ["C", 0.1667, 0.3333, 0.1757], ["C", 0.3333, 0.6667, 0.1757], ["C", 0.3333, 0.1667, 0.1757], ["C", 0.5, 0.5, 0.1757], ["C", 0.6667, 0.8333, 0.1757], ["C", 0.5, 1.0, 0.1757], ["C", 0.6667, 0.3333, 0.1757], ["C", 0.8333, 0.6667, 0.1757], ["C", 0.8333, 0.1667, 0.1757], ["Si", 1.0, 0.5, 0.2164], ["Si", 0.1667, 0.8333, 0.2164], ["Si", 0.0, 0.0, 0.2164], ["Si", 0.1667, 0.3333, 0.2164], ["Si", 0.3333, 0.6667, 0.2164], ["Si", 0.3333, 0.1667, 0.2164], ["Si", 0.5, 0.5, 0.2164], ["Si", 0.6667, 0.8333, 0.2164], ["Si", 0.5, 1.0, 0.2164], ["Si", 0.6667, 0.3333, 0.2164], ["Si", 0.8333, 0.6667, 0.2164], ["Si", 0.8333, 0.1667, 0.2164], ["C", 0.1667, 0.6667, 0.23], ["C", 0.3333, 0.0, 0.23], ["C", 0.1667, 0.1667, 0.23], ["C", 0.3333, 0.5, 0.23], ["C", 0.5, 0.8333, 0.23], ["C", 0.5, 0.3333, 0.23], ["C", 0.6667, 0.6667, 0.23], ["C", 0.8333, 0.0, 0.23], ["C", 0.6667, 0.1667, 0.23], ["C", 0.8333, 0.5, 0.23], ["C", 0.0, 0.8333, 0.23], ["C", 0.0, 0.3333, 0.23], ["H", 0.1667, 0.6667, 0.253], ["H", 0.3333, 0.0, 0.253], ["H", 0.1667, 0.1667, 0.253], ["H", 0.3333, 0.5, 0.253], ["H", 0.5, 0.8333, 0.253], ["H", 0.5, 0.3333, 0.253], ["H", 0.6667, 0.6667, 0.253], ["H", 0.8333, 0.0, 0.253], ["H", 0.6667, 0.1667, 0.253], ["H", 0.8333, 0.5, 0.253], ["H", 0.0, 0.8333, 0.253], ["H", 0.0, 0.3333, 0.253], ["B", 0.6451, 0.049, 0.7949], ["O", 0.7705, 0.9953, 0.7182], ["O", 0.8019, 0.8359, 0.6871], ["B", 0.1769, 0.365, 0.8483], ["O", 0.6607, 0.8413, 0.6226], ["O", 0.3396, 0.9852, 0.7477], ["O", 0.7208, 0.1964, 0.7901], ["O", 0.1825, 0.8518, 0.6245], ["O", 0.2505, 0.8379, 0.8067], ["Ge", 0.5858, 0.9189, 0.7115], ["O", 0.5984, 0.0686, 0.9115], ["O", 0.2517, 0.6004, 0.7504], ["B", 0.8564, 0.9419, 0.7084], ["B", 0.4112, 0.2852, 0.7251], ["B", 0.6021, 0.5292, 0.7355], ["B", 0.489, 0.0905, 0.9036], ["O", 0.8834, 0.845, 0.9017], ["O", 0.8158, 0.644, 0.6229], ["O", 0.4984, 0.2309, 0.7328], ["B", 0.7002, 0.3112, 0.7942], ["B", 0.341, 0.6957, 0.7309], ["Ge", 0.127, 0.2819, 0.7924], ["B", 0.229, 0.809, 0.7], ["O", 0.1729, 0.9409, 0.8431], ["O", 0.5203, 0.3786, 0.8517], ["O", 0.4074, 0.7883, 0.921], ["Ge", 0.5162, 0.8479, 0.6397], ["O", 0.9176, 0.081, 0.9055], ["O", 0.0263, 0.7284, 0.6641], ["O", 0.2143, 0.2402, 0.7649], ["O", 0.0374, 0.6878, 0.8316], ["O", 0.2768, 0.1924, 0.7136], ["O", 0.1017, 0.9203, 0.7627], ["B", 0.0776, 0.6717, 0.9075], ["O", 0.4664, 0.4316, 0.7255], ["O", 0.9869, 0.5062, 0.6239], ["O", 0.3584, 0.6958, 0.6249], ["Ge", 0.5777, 0.9221, 0.9348], ["O", 0.4227, 0.3997, 0.8129], ["B", 0.4078, 0.2439, 0.6486], ["O", 0.2883, 0.7256, 0.7063], ["O", 0.1567, 0.6535, 0.9278], ["O", 0.1509, 0.326, 0.6234], ["O", 0.5006, 0.9911, 0.9636], ["O", 0.2024, 0.0157, 0.9293], ["O", 0.5495, 0.8698, 0.6754], ["O", 0.4788, 0.1771, 0.6593], ["B", 0.2729, 0.5959, 0.7797], ["O", 0.9514, 0.1558, 0.7802], ["B", 0.8504, 0.7101, 0.9105], ["B", 0.6129, 0.2244, 0.6487], ["O", 0.7965, 0.4578, 0.672], ["B", 0.3782, 0.8449, 0.8011], ["O", 0.6501, 0.5118, 0.7612], ["O", 0.9825, 0.451, 0.9653], ["O", 0.5556, 0.0591, 0.72], ["O", 0.8822, 0.9005, 0.7801], ["O", 0.3765, 0.7195, 0.793], ["B", 0.5164, 0.5031, 0.6526], ["O", 0.8604, 0.1872, 0.9651], ["O", 0.4096, 0.0352, 0.8789], ["O", 0.511, 0.522, 0.6235], ["Ge", 0.9983, 0.1724, 0.6382], ["B", 0.9877, 0.3215, 0.9536], ["O", 0.1253, 0.3287, 0.9642], ["O", 0.1275, 0.2493, 0.829], ["B", 0.5194, 0.3543, 0.822], ["O", 0.0224, 0.9843, 0.9644], ["O", 0.6062, 0.6189, 0.669], ["O", 0.1427, 0.8302, 0.7187], ["B", 0.8237, 0.9349, 0.9068], ["Ge", 0.2613, 0.0703, 0.8721], ["B", 0.2932, 0.7026, 0.9375], ["B", 0.6958, 0.6942, 0.6915], ["O", 0.9776, 0.318, 0.923], ["O", 0.5147, 0.5078, 0.964], ["O", 0.9002, 0.69, 0.7706], ["O", 0.8027, 0.4463, 0.7846], ["O", 0.937, 0.3592, 0.6896], ["O", 0.4539, 0.1785, 0.921], ["Ge", 0.6757, 0.5235, 0.9495], ["B", 0.1916, 0.9091, 0.7435], ["O", 0.3297, 0.1931, 0.6238], ["O", 0.6571, 0.3096, 0.6236], ["O", 0.0001, 0.1806, 0.6748], ["O", 0.9936, 0.9996, 0.7185], ["O", 0.2677, 0.876, 0.6729], ["Ge", 0.1241, 0.1718, 0.7319], ["B", 0.1579, 0.8261, 0.8284], ["O", 0.8743, 0.2417, 0.8773], ["O", 0.8466, 0.1682, 0.6221], ["O", 0.9074, 0.4684, 0.8583], ["O", 0.6819, 0.8751, 0.9112], ["B", 0.1172, 0.9456, 0.9531], ["O", 0.7131, 0.9701, 0.7907], ["B", 0.9985, 0.2759, 0.695], ["O", 0.3453, 0.1813, 0.9652], ["B", 0.3379, 0.126, 0.9382], ["O", 0.4304, 0.3659, 0.6628], ["O", 0.0012, 0.0198, 0.6239], ["O", 0.7087, 0.5951, 0.9151], ["B", 0.7843, 0.5537, 0.7729], ["O", 0.67, 0.365, 0.9633], ["O", 0.5137, 0.9964, 0.6229], ["B", 0.0158, 0.6127, 0.8563], ["B", 0.4146, 0.4114, 0.8431], ["O", 0.827, 0.6684, 0.9669], ["O", 0.6511, 0.8521, 0.9639], ["O", 0.0657, 0.2919, 0.7203], ["B", 0.9184, 0.2099, 0.9035], ["O", 0.5014, 0.9784, 0.801], ["O", 0.3152, 0.6613, 0.9644], ["O", 0.9596, 0.6816, 0.9153], ["O", 0.096, 0.4197, 0.8575], ["B", 0.9538, 0.3731, 0.8652], ["B", 0.8154, 0.3389, 0.6765], ["B", 0.9585, 0.8366, 0.7711], ["O", 0.6918, 0.6443, 0.7185], ["B", 0.4604, 0.0881, 0.7339], ["O", 0.7125, 0.2106, 0.6653], ["B", 0.8538, 0.0119, 0.7843], ["B", 0.1597, 0.8223, 0.6533], ["O", 0.5762, 0.2892, 0.8071], ["Ge", 0.9011, 0.5788, 0.6456], ["O", 0.4894, 0.7643, 0.7329], ["O", 0.189, 0.4685, 0.7936], ["O", 0.318, 0.4298, 0.8578], ["O", 0.1091, 0.6779, 0.8788], ["O", 0.1494, 0.8491, 0.9661]]}, "structure_after_r2scan": {"lattice_angstrom": [[9.228, 5.328, 0.0], [-9.228, 5.328, 0.0], [0.0, 0.0, 46.533]], "sites_fractional": [["Si", 0.998, 0.4998, 0.5889], ["Si", 0.1696, 0.8358, 0.5902], ["Si", 0.9994, 0.0005, 0.5887], ["Si", 0.1657, 0.3337, 0.5885], ["Si", 0.3368, 0.6702, 0.5897], ["Si", 0.3312, 0.169, 0.5885], ["Si", 0.5012, 0.502, 0.589], ["Si", 0.6678, 0.8343, 0.5877], ["Si", 0.5018, 0.9995, 0.5876], ["Si", 0.6638, 0.3275, 0.5888], ["Si", 0.8296, 0.6622, 0.5887], ["Si", 0.8339, 0.1662, 0.5874], ["C", 0.1676, 0.6677, 0.5767], ["C", 0.3341, 0.002, 0.576], ["C", 0.1656, 0.1668, 0.5748], ["C", 0.3333, 0.5012, 0.5765], ["C", 0.5001, 0.8329, 0.5743], ["C", 0.5003, 0.3342, 0.5758], ["C", 0.6672, 0.667, 0.5752], ["C", 0.834, 0.9996, 0.5745], ["C", 0.6671, 0.1656, 0.5748], ["C", 0.8304, 0.4965, 0.5754], ["C", 1.0, 0.8322, 0.5769], ["C", 0.0004, 0.3354, 0.575], ["Si", 0.1671, 0.6669, 0.5354], ["Si", 0.3332, 0.0002, 0.5351], ["Si", 0.1663, 0.1666, 0.5347], ["Si", 0.3331, 0.5003, 0.5352], ["Si", 0.4998, 0.833, 0.5344], ["Si", 0.5002, 0.3336, 0.535], ["Si", 0.6668, 0.6667, 0.5347], ["Si", 0.8334, 0.9997, 0.5344], ["Si", 0.6669, 0.1665, 0.5344], ["Si", 0.8324, 0.4989, 0.5349], ["Si", 0.0001, 0.8332, 0.5354], ["Si", 0.0001, 0.334, 0.5347], ["C", 0.1667, 0.5, 0.5214], ["C", 0.3333, 0.8333, 0.5214], ["C", 0.1667, 1.0, 0.5214], ["C", 0.3333, 0.3333, 0.5214], ["C", 0.5, 0.6667, 0.5214], ["C", 0.5, 0.1667, 0.5214], ["C", 0.6667, 0.5, 0.5214], ["C", 0.8333, 0.8333, 0.5214], ["C", 0.6667, 1.0, 0.5214], ["C", 0.8333, 0.3333, 0.5214], ["C", 0.0, 0.6667, 0.5214], ["C", 0.0, 0.1667, 0.5214], ["Si", 0.1667, 0.5, 0.4807], ["Si", 0.3333, 0.8333, 0.4807], ["Si", 0.1667, 1.0, 0.4807], ["Si", 0.3333, 0.3333, 0.4807], ["Si", 0.5, 0.6667, 0.4807], ["Si", 0.5, 0.1667, 0.4807], ["Si", 0.6667, 0.5, 0.4807], ["Si", 0.8333, 0.8333, 0.4807], ["Si", 0.6667, 1.0, 0.4807], ["Si", 0.8333, 0.3333, 0.4807], ["Si", 0.0, 0.6667, 0.4807], ["Si", 0.0, 0.1667, 0.4807], ["C", 0.1667, 0.6667, 0.4671], ["C", 0.3333, 0.0, 0.4671], ["C", 0.1667, 0.1667, 0.4671], ["C", 0.3333, 0.5, 0.4671], ["C", 0.5, 0.8333, 0.4671], ["C", 0.5, 0.3333, 0.4671], ["C", 0.6667, 0.6667, 0.4671], ["C", 0.8333, 0.0, 0.4671], ["C", 0.6667, 0.1667, 0.4671], ["C", 0.8333, 0.5, 0.4671], ["C", 0.0, 0.8333, 0.4671], ["C", 0.0, 0.3333, 0.4671], ["Si", 0.1667, 0.6667, 0.4266], ["Si", 0.3333, 0.0, 0.4266], ["Si", 0.1667, 0.1667, 0.4266], ["Si", 0.3333, 0.5, 0.4266], ["Si", 0.5, 0.8333, 0.4266], ["Si", 0.5, 0.3333, 0.4266], ["Si", 0.6667, 0.6667, 0.4266], ["Si", 0.8333, 0.0, 0.4266], ["Si", 0.6667, 0.1667, 0.4266], ["Si", 0.8333, 0.5, 0.4266], ["Si", 0.0, 0.8333, 0.4266], ["Si", 0.0, 0.3333, 0.4266], ["C", 1.0, 0.5, 0.4132], ["C", 0.1667, 0.8333, 0.4132], ["C", 0.0, 0.0, 0.4132], ["C", 0.1667, 0.3333, 0.4132], ["C", 0.3333, 0.6667, 0.4132], ["C", 0.3333, 0.1667, 0.4132], ["C", 0.5, 0.5, 0.4132], ["C", 0.6667, 0.8333, 0.4132], ["C", 0.5, 1.0, 0.4132], ["C", 0.6667, 0.3333, 0.4132], ["C", 0.8333, 0.6667, 0.4132], ["C", 0.8333, 0.1667, 0.4132], ["Si", 1.0, 0.5, 0.3725], ["Si", 0.1667, 0.8333, 0.3725], ["Si", 0.0, 0.0, 0.3725], ["Si", 0.1667, 0.3333, 0.3725], ["Si", 0.3333, 0.6667, 0.3725], ["Si", 0.3333, 0.1667, 0.3725], ["Si", 0.5, 0.5, 0.3725], ["Si", 0.6667, 0.8333, 0.3725], ["Si", 0.5, 1.0, 0.3725], ["Si", 0.6667, 0.3333, 0.3725], ["Si", 0.8333, 0.6667, 0.3725], ["Si", 0.8333, 0.1667, 0.3725], ["C", 0.1667, 0.6667, 0.3589], ["C", 0.3333, 0.0, 0.3589], ["C", 0.1667, 0.1667, 0.3589], ["C", 0.3333, 0.5, 0.3589], ["C", 0.5, 0.8333, 0.3589], ["C", 0.5, 0.3333, 0.3589], ["C", 0.6667, 0.6667, 0.3589], ["C", 0.8333, 0.0, 0.3589], ["C", 0.6667, 0.1667, 0.3589], ["C", 0.8333, 0.5, 0.3589], ["C", 0.0, 0.8333, 0.3589], ["C", 0.0, 0.3333, 0.3589], ["H", 0.1667, 0.6667, 0.3359], ["H", 0.3333, 0.0, 0.3359], ["H", 0.1667, 0.1667, 0.3359], ["H", 0.3333, 0.5, 0.3359], ["H", 0.5, 0.8333, 0.3359], ["H", 0.5, 0.3333, 0.3359], ["H", 0.6667, 0.6667, 0.3359], ["H", 0.8333, 0.0, 0.3359], ["H", 0.6667, 0.1667, 0.3359], ["H", 0.8333, 0.5, 0.3359], ["H", 0.0, 0.8333, 0.3359], ["H", 0.0, 0.3333, 0.3359], ["Si", 0.9978, 0.4921, 0.999], ["Si", 0.164, 0.835, 0.0007], ["Si", 0.0022, 0.999, 0.9995], ["Si", 0.1608, 0.3327, 0.9988], ["Si", 0.331, 0.6664, 0.9991], ["Si", 0.3378, 0.1705, 0.0], ["Si", 0.5014, 0.5025, 0.9993], ["Si", 0.6643, 0.8371, 0.9987], ["Si", 0.5017, 0.9979, 0.9984], ["Si", 0.6691, 0.3381, 0.9986], ["Si", 0.8355, 0.6697, 0.0016], ["Si", 0.838, 0.1697, 0.9994], ["C", 0.1628, 0.6653, 0.0124], ["C", 0.3344, 0.0003, 0.0131], ["C", 0.1673, 0.1671, 0.0129], ["C", 0.3317, 0.4984, 0.0121], ["C", 0.4964, 0.8306, 0.014], ["C", 0.5014, 0.3354, 0.0136], ["C", 0.6655, 0.669, 0.0136], ["C", 0.8342, 0.999, 0.0126], ["C", 0.6664, 0.1677, 0.0119], ["C", 0.8341, 0.4998, 0.0138], ["C", 0.9989, 0.8337, 0.015], ["C", 0.9985, 0.3306, 0.0158], ["Si", 0.1659, 0.6665, 0.0534], ["Si", 0.3345, 0.0005, 0.0537], ["Si", 0.1669, 0.1675, 0.0536], ["Si", 0.3334, 0.4998, 0.0533], ["Si", 0.4997, 0.8331, 0.0539], ["Si", 0.5008, 0.3341, 0.0538], ["Si", 0.6665, 0.6678, 0.0538], ["Si", 0.8341, 0.0002, 0.0534], ["Si", 0.6671, 0.1676, 0.0531], ["Si", 0.8341, 0.4999, 0.0539], ["Si", 0.9999, 0.8337, 0.0546], ["Si", 0.0002, 0.3334, 0.0547], ["C", 0.1667, 0.5, 0.0675], ["C", 0.3333, 0.8333, 0.0675], ["C", 0.1667, 1.0, 0.0675], ["C", 0.3333, 0.3333, 0.0675], ["C", 0.5, 0.6667, 0.0675], ["C", 0.5, 0.1667, 0.0675], ["C", 0.6667, 0.5, 0.0675], ["C", 0.8333, 0.8333, 0.0675], ["C", 0.6667, 1.0, 0.0675], ["C", 0.8333, 0.3333, 0.0675], ["C", 0.0, 0.6667, 0.0675], ["C", 0.0, 0.1667, 0.0675], ["Si", 0.1667, 0.5, 0.1082], ["Si", 0.3333, 0.8333, 0.1082], ["Si", 0.1667, 1.0, 0.1082], ["Si", 0.3333, 0.3333, 0.1082], ["Si", 0.5, 0.6667, 0.1082], ["Si", 0.5, 0.1667, 0.1082], ["Si", 0.6667, 0.5, 0.1082], ["Si", 0.8333, 0.8333, 0.1082], ["Si", 0.6667, 1.0, 0.1082], ["Si", 0.8333, 0.3333, 0.1082], ["Si", 0.0, 0.6667, 0.1082], ["Si", 0.0, 0.1667, 0.1082], ["C", 0.1667, 0.6667, 0.1218], ["C", 0.3333, 0.0, 0.1218], ["C", 0.1667, 0.1667, 0.1218], ["C", 0.3333, 0.5, 0.1218], ["C", 0.5, 0.8333, 0.1218], ["C", 0.5, 0.3333, 0.1218], ["C", 0.6667, 0.6667, 0.1218], ["C", 0.8333, 0.0, 0.1218], ["C", 0.6667, 0.1667, 0.1218], ["C", 0.8333, 0.5, 0.1218], ["C", 0.0, 0.8333, 0.1218], ["C", 0.0, 0.3333, 0.1218], ["Si", 0.1667, 0.6667, 0.1623], ["Si", 0.3333, 0.0, 0.1623], ["Si", 0.1667, 0.1667, 0.1623], ["Si", 0.3333, 0.5, 0.1623], ["Si", 0.5, 0.8333, 0.1623], ["Si", 0.5, 0.3333, 0.1623], ["Si", 0.6667, 0.6667, 0.1623], ["Si", 0.8333, 0.0, 0.1623], ["Si", 0.6667, 0.1667, 0.1623], ["Si", 0.8333, 0.5, 0.1623], ["Si", 0.0, 0.8333, 0.1623], ["Si", 0.0, 0.3333, 0.1623], ["C", 1.0, 0.5, 0.1757], ["C", 0.1667, 0.8333, 0.1757], ["C", 0.0, 0.0, 0.1757], ["C", 0.1667, 0.3333, 0.1757], ["C", 0.3333, 0.6667, 0.1757], ["C", 0.3333, 0.1667, 0.1757], ["C", 0.5, 0.5, 0.1757], ["C", 0.6667, 0.8333, 0.1757], ["C", 0.5, 1.0, 0.1757], ["C", 0.6667, 0.3333, 0.1757], ["C", 0.8333, 0.6667, 0.1757], ["C", 0.8333, 0.1667, 0.1757], ["Si", 1.0, 0.5, 0.2164], ["Si", 0.1667, 0.8333, 0.2164], ["Si", 0.0, 0.0, 0.2164], ["Si", 0.1667, 0.3333, 0.2164], ["Si", 0.3333, 0.6667, 0.2164], ["Si", 0.3333, 0.1667, 0.2164], ["Si", 0.5, 0.5, 0.2164], ["Si", 0.6667, 0.8333, 0.2164], ["Si", 0.5, 1.0, 0.2164], ["Si", 0.6667, 0.3333, 0.2164], ["Si", 0.8333, 0.6667, 0.2164], ["Si", 0.8333, 0.1667, 0.2164], ["C", 0.1667, 0.6667, 0.23], ["C", 0.3333, 0.0, 0.23], ["C", 0.1667, 0.1667, 0.23], ["C", 0.3333, 0.5, 0.23], ["C", 0.5, 0.8333, 0.23], ["C", 0.5, 0.3333, 0.23], ["C", 0.6667, 0.6667, 0.23], ["C", 0.8333, 0.0, 0.23], ["C", 0.6667, 0.1667, 0.23], ["C", 0.8333, 0.5, 0.23], ["C", 0.0, 0.8333, 0.23], ["C", 0.0, 0.3333, 0.23], ["H", 0.1667, 0.6667, 0.253], ["H", 0.3333, 0.0, 0.253], ["H", 0.1667, 0.1667, 0.253], ["H", 0.3333, 0.5, 0.253], ["H", 0.5, 0.8333, 0.253], ["H", 0.5, 0.3333, 0.253], ["H", 0.6667, 0.6667, 0.253], ["H", 0.8333, 0.0, 0.253], ["H", 0.6667, 0.1667, 0.253], ["H", 0.8333, 0.5, 0.253], ["H", 0.0, 0.8333, 0.253], ["H", 0.0, 0.3333, 0.253], ["B", 0.6199, 0.9884, 0.7877], ["O", 0.7726, 0.9749, 0.7193], ["O", 0.7873, 0.8103, 0.6879], ["B", 0.2101, 0.3539, 0.8416], ["O", 0.6618, 0.8378, 0.6228], ["O", 0.3241, 0.9976, 0.7477], ["O", 0.6909, 0.135, 0.7812], ["O", 0.1834, 0.8467, 0.6252], ["O", 0.2375, 0.7472, 0.81], ["Ge", 0.5896, 0.8924, 0.7098], ["O", 0.6135, 0.0742, 0.9146], ["O", 0.2684, 0.5264, 0.7393], ["B", 0.8532, 0.9177, 0.7081], ["B", 0.4129, 0.2558, 0.717], ["B", 0.6084, 0.4881, 0.7316], ["B", 0.5006, 0.0891, 0.9061], ["O", 0.8932, 0.8412, 0.9048], ["O", 0.8158, 0.6417, 0.6238], ["O", 0.4988, 0.1941, 0.7208], ["B", 0.6947, 0.253, 0.7927], ["B", 0.3515, 0.6387, 0.7214], ["Ge", 0.1126, 0.2376, 0.7881], ["B", 0.2389, 0.7733, 0.6985], ["O", 0.2551, 0.9539, 0.8337], ["O", 0.4494, 0.2578, 0.8513], ["O", 0.415, 0.7862, 0.9215], ["Ge", 0.5168, 0.8457, 0.6386], ["O", 0.9281, 0.0777, 0.9073], ["O", 0.0286, 0.722, 0.6649], ["O", 0.19, 0.1832, 0.7615], ["O", 0.0475, 0.7125, 0.839], ["O", 0.2732, 0.1721, 0.7072], ["O", 0.0867, 0.8623, 0.7626], ["B", 0.0875, 0.6598, 0.9071], ["O", 0.4695, 0.3996, 0.722], ["O", 0.9891, 0.5028, 0.6243], ["O", 0.358, 0.6926, 0.6253], ["Ge", 0.5852, 0.9169, 0.9357], ["O", 0.5309, 0.4206, 0.8185], ["B", 0.4012, 0.2312, 0.6476], ["O", 0.2888, 0.6781, 0.6999], ["O", 0.163, 0.6612, 0.9304], ["O", 0.1504, 0.3232, 0.6239], ["O", 0.502, 0.9831, 0.9641], ["O", 0.2037, 0.0198, 0.9293], ["O", 0.5598, 0.8931, 0.6735], ["O", 0.4741, 0.1668, 0.6584], ["B", 0.2642, 0.5385, 0.7685], ["O", 0.9305, 0.1056, 0.7885], ["B", 0.8572, 0.7014, 0.91], ["B", 0.6097, 0.2172, 0.6483], ["O", 0.8028, 0.4557, 0.6724], ["B", 0.3618, 0.7805, 0.7959], ["O", 0.6493, 0.4551, 0.7567], ["O", 0.9842, 0.447, 0.9657], ["O", 0.522, 0.9861, 0.728], ["O", 0.8738, 0.8561, 0.7785], ["O", 0.36, 0.6722, 0.7798], ["B", 0.506, 0.4895, 0.6521], ["O", 0.8613, 0.184, 0.9652], ["O", 0.4266, 0.0227, 0.8813], ["O", 0.5062, 0.5143, 0.6235], ["Ge", 0.9968, 0.1684, 0.6375], ["B", 0.9897, 0.3171, 0.9538], ["O", 0.1261, 0.3251, 0.965], ["O", 0.1809, 0.2422, 0.8225], ["B", 0.5411, 0.2994, 0.8264], ["O", 0.0231, 0.9867, 0.9647], ["O", 0.5895, 0.6021, 0.6699], ["O", 0.166, 0.7877, 0.7211], ["B", 0.8333, 0.9317, 0.9082], ["Ge", 0.2859, 0.0497, 0.8673], ["B", 0.3008, 0.7025, 0.9383], ["B", 0.6887, 0.6664, 0.6913], ["O", 0.9853, 0.3164, 0.9232], ["O", 0.5191, 0.5077, 0.9641], ["O", 0.8841, 0.638, 0.7738], ["O", 0.7898, 0.3904, 0.784], ["O", 0.9275, 0.3428, 0.6918], ["O", 0.4581, 0.1748, 0.9214], ["Ge", 0.6793, 0.5219, 0.9498], ["B", 0.1904, 0.879, 0.7437], ["O", 0.3215, 0.181, 0.6233], ["O", 0.6564, 0.3077, 0.624], ["O", 0.9953, 0.1694, 0.6744], ["O", 0.9923, 0.9682, 0.7166], ["O", 0.2717, 0.8543, 0.6732], ["Ge", 0.1225, 0.1458, 0.7263], ["B", 0.1825, 0.8099, 0.828], ["O", 0.9083, 0.2429, 0.876], ["O", 0.8449, 0.1661, 0.6225], ["O", 0.9394, 0.4608, 0.8532], ["O", 0.6901, 0.8738, 0.9115], ["B", 0.1179, 0.9492, 0.953], ["O", 0.6919, 0.9129, 0.785], ["B", 0.9865, 0.2566, 0.6955], ["O", 0.3497, 0.1798, 0.9654], ["B", 0.3393, 0.1251, 0.9383], ["O", 0.4218, 0.3521, 0.6621], ["O", 0.9992, 0.0154, 0.6241], ["O", 0.7148, 0.5863, 0.9149], ["B", 0.7757, 0.4994, 0.7716], ["O", 0.6725, 0.3638, 0.9636], ["O", 0.5146, 0.9952, 0.6227], ["B", 0.0361, 0.6055, 0.8569], ["B", 0.4361, 0.3786, 0.8418], ["O", 0.8314, 0.6674, 0.9667], ["O", 0.6552, 0.8485, 0.9645], ["O", 0.0462, 0.2568, 0.7212], ["B", 0.9366, 0.2093, 0.9035], ["O", 0.4786, 0.9181, 0.7961], ["O", 0.3232, 0.6592, 0.9648], ["O", 0.9637, 0.667, 0.9101], ["O", 0.1186, 0.3979, 0.8495], ["B", 0.9853, 0.3643, 0.8605], ["B", 0.8136, 0.3328, 0.6768], ["B", 0.9451, 0.7843, 0.771], ["O", 0.7034, 0.6057, 0.716], ["B", 0.4477, 0.0577, 0.7313], ["O", 0.7078, 0.2061, 0.6659], ["B", 0.8378, 0.9604, 0.7835], ["B", 0.1626, 0.8115, 0.6536], ["O", 0.6033, 0.23, 0.8159], ["Ge", 0.903, 0.5752, 0.6453], ["O", 0.4997, 0.7149, 0.7235], ["O", 0.169, 0.4228, 0.7848], ["O", 0.3503, 0.4248, 0.8523], ["O", 0.1291, 0.6459, 0.88], ["O", 0.1513, 0.8541, 0.9662]]}, "definitions": "The barrier for holes is the channel's valence edge less the insulator's, and that for electrons is the insulator's conduction edge less the channel's. By our own rule, the glass's valence edge passes over one filled level for every 20 anions, which in oxides usually puts it 0.2 to 0.7 eV under the highest, and with nitrogen can put it further. Its conduction edge passes over up to as many empty levels that are spread over fewer than ten atoms.", "run_times": ["r²SCAN and HSE06 on the channel's crystal (8 atoms): 8 s on 16 vCPUs (Intel Xeon).", "melt, quench and vibrations of the glass with PET-MAD, 6 runs (130 atoms): 2,185 to 4,788 s each on 4 vCPUs (AMD EPYC, Intel Xeon).", "r²SCAN relaxation of the glass in the DFT code, 6 runs (130 atoms): 280 to 979 s each on 16 vCPUs (AMD EPYC, Intel Xeon).", "levels of the glass in the DFT code, once with HSE06 and twice with dielectric-dependent PBE0, 6 runs (130 atoms): 328 to 1,250 s each on 16 vCPUs (AMD EPYC, Intel Xeon).", "melt and quench of the insulator on the channel with PET-MAD, 10 runs (297 atoms): 1,166 to 2,501 s each on 16 vCPUs (AMD EPYC, Intel Xeon).", "r²SCAN relaxation of the stack in the DFT code, 10 runs (393 atoms): 218 to 578 s each on 16 vCPUs (AMD EPYC, Intel Xeon)."]}